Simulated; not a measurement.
{"formula": "HfNb", "space_group": "P4/nmm", "property": "Bader charges", "method": {"name": "r²SCAN, with Bader's analysis of the density", "program": "our DFT code", "known_error": "In our tests on over 100 crystals, our DFT code's and VASP's mean charges of an element differed by 0.01 e in the median, and by about 0.3 e at most, in perchlorates, where our DFT code's match a calculation with all the electrons."}, "notes": ["A Bader charge is not an oxidation state: in a salt it's usually smaller, and in an alloy it also counts how the atoms share the space.", "Our own script averages the atoms' charges, and gives any maximum of the density on a bond between two like atoms of a non-metal or metalloid to those atoms.", "Electrons between the atoms, as in an electride, count as an atom's unless the density has a maximum there.", "The values leave out spin–orbit coupling."], "values": {"mean_charges_e": {"Hf": 0.37, "Nb": -0.37}, "mean_basin_volumes_Å3": {"Hf": 20.1, "Nb": 20.1}}, "structure": {"origin_choice": 2, "cell": {"a": 3.368, "c": 7.097}, "sites": [["Hf", "2c", 0.25, 0.25, 0.1447], ["Nb", "2c", 0.25, 0.25, 0.6018]], "relaxed_in": "r²SCAN", "starting_structure": "a calculated one from the Alexandria database"}, "ground_state": {"method": "r²SCAN", "program": "our DFT code", "energy_above_hull_meV_per_atom": 53, "magnetic_order": "none"}, "run_times": {"this_property": ["Our DFT code, r²SCAN single point with Bader charges (4 atoms, 2,700 k-points): 25 s on 4 vCPUs (AMD EPYC)."]}}